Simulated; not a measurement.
{"formula": "K2CaMgSb2", "space_group": "P-4m2", "property": "refractive index and optical absorption", "method": {"name": "r²SCAN+rVV10 by independent particles, moved to HSE06's gap, without excitons, local fields, phonons or spin–orbit coupling", "program": "dft", "known_error": "In our tests on 54 crystals with direct gaps over 1.2 eV, it missed the refractive index measured below the gap by 3% on average, while Abbe numbers were about a quarter too high, and absorption near the edge was often only half the measured."}, "notes": ["If p, d or f levels of Sb form a band edge, spin–orbit coupling mixes them, which can shrink the spread between polarisations.", "The onsets share the error of HSE06's gap. In our tests on 150 semiconductors to which it gave 1 to 4 eV, HSE06 missed the measured gap by 0.3 eV on average, and was up to about 1 eV too narrow in ionic ones.", "The remaining notes are on the crystal's structure and ground state.", "The gap in r²SCAN+rVV10 is typically 20 to 30% too narrow, by our tests.", "With spin–orbit coupling a gap in r²SCAN+rVV10 is usually too narrow, so it needn't be nearer the real one than the gap without."], "caution": "Some of these results are doubtful; see the notes after them.", "structure": {"cell": {"a": 5.021, "c": 8.243}, "sites": [["K", "2g", 0, 0.5, 0.3586], ["Ca", "1a", 0, 0, 0], ["Mg", "1b", 0.5, 0.5, 0], ["Sb", "2g", 0, 0.5, 0.7927]], "relaxed_in": "r²SCAN+rVV10", "starting_structure": "a calculated one from the Open Quantum Materials Database"}, "values": {"refractive_index_at_long_wavelengths": 2.6, "electronic_permittivity": 6.76, "refractive_index_at_589_nm": 3.13, "refractive_index_at_589_nm_by_polarisation": {"across c": 3.16, "along c": 3.05}, "birefringence_at_long_wavelengths": 0.04, "birefringence_at_589_nm": 0.11, "abbe_number": null, "onset_of_direct_absorption_at_1_per_μm_eV": 2.05, "onset_above_band_gap_eV": 0.07, "onset_of_direct_absorption_at_10_per_μm_eV": 2.69, "direct_absorption_at_589_nm_per_μm": 1.3, "efficiency_of_an_ideal_solar_cell_0.5_μm_thick_by_direct_absorption_percent": 20.3}, "ground_state": {"method": "r²SCAN+rVV10", "program": "dft", "energy_above_hull_meV_per_atom": 12, "magnetic_order": "none"}, "notes_on_the_results": {"notes": ["Every transition is moved up by 0.17 eV, which makes the least direct gap 1.99 eV, as in HSE06. That is also its band gap, to within 0.02 eV.", "The transition across r²SCAN+rVV10's least direct gap, at Γ, is allowed: its Kane energy 2|p|²/m is 3.96 eV, as a mean over polarisations (5.9 across c and 0.00 along c). That is summed over the 2 transitions within about 0.03 eV of the lowest.", "Some polarisation reaches 1 per μm at 2.02 eV, and at 2.31 eV all of them do, a spread of 0.29 eV. By axis, it is first reached at 2.02 eV across c and 2.31 eV along c.", "Up to 9 eV, the mean ε₂, smoothed by 0.1 eV, has a peak of 14 at 3.8 eV.", "Light of 589 nm lies above the direct gap, so the index there is the real part of a complex one, which we haven't tested and which can change fast with the wavelength. The mean index rises by 0.5281 from 656 to 486 nm, for an Abbe number of 4.0, which doesn't count, since the crystal absorbs at or near those wavelengths.", "Sunlight (AM1.5G) offers 15.0 mA/cm² above the band gap of 1.98 eV, of which a film 500 nm thick on a mirror, with no reflection at its front, absorbs 13.1. With only the radiative loss of a perfect absorber with that gap, a film's efficiency would be 20.3%.", "Spin–orbit coupling, which is left out, narrows the least direct gap by 0.18 eV, and may move the onsets by as much. The absorption at 589 nm could then be much stronger."]}, "run_times": {"this_property": ["HSE06 single point with band energies (6 atoms, 75 k-points, bands at 5 k-points): 14 s on 16 vCPUs (Intel Xeon).", "r²SCAN+rVV10 single point with independent-particle optics (6 atoms, 96 k-points, 48-point k-mesh for the optics, 76 bands, k·p interpolation between the k-points): 40 s on 4 vCPUs (Intel Xeon).", "r²SCAN+rVV10 single point with independent-particle optics (6 atoms, 96 k-points, 1 k-point for the optics, 18 empty bands): 21 s on 4 vCPUs (Intel Xeon).", "Together these used 7.8 vCPU-minutes."]}}